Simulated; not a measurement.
{"formula": "Gd4Te3Se4", "space_group": "C2/m", "property": "magnetic ground state among collinear orders", "method": {"name": "r²SCAN+rVV10", "program": "dft", "known_error": "On compounds whose moments are Gd's in our tests, it told rightly whether a magnet has a net moment or is an antiferromagnet in 74 of 88, and gave a net moment to 14 of the 68 antiferromagnets. Its competing phases and elements may have used any of our builds. Put on one zero, their energies agreed within 0.13 meV per atom in nine of ten, but about one magnetic run in fifty ended in another state."}, "notes": ["The moments are spins alone, and a site's is that within a sphere whose radius is about 0.4 of its atom's shortest bond.", "The values with spin–orbit coupling rest on a further run, with no atom moved and the spins started along c. All the others leave it out.", "The gap in r²SCAN+rVV10 is typically 20 to 30% too narrow, by our tests."], "caution": "Some of these results are doubtful; see the notes after them.", "structure": {"cell": {"a": 7.038, "b": 14.023, "c": 7.018, "beta": 105.41}, "sites": [["Gd", "8j", 0.2407, 0.3426, 0.7443], ["Te", "2a", 0, 0, 0], ["Te", "4i", 0.3769, 0, 0.6249], ["Se", "4g", 0, 0.2897, 0], ["Se", "4h", 0, 0.2046, 0.5]], "relaxed_in": "r²SCAN+rVV10", "starting_structure": "a calculated one, made by putting other elements into a structure from the Materials Project or the Crystallography Open Database and relaxing it with the learned potential PET-OMat"}, "values": {"magnetic_order": "antiferromagnetic", "kind_of_order_is_decided_in_this_method": true, "net_moment_μB_per_formula_unit": 0.0, "site_moments_μB": {"Gd": [6.99, -6.99]}, "with_spin_orbit": {"sizes_of_spin_moments_μB": {"Gd": 6.97}}, "without_it_on_the_same_k_points": {"sizes_of_spin_moments_μB": {"Gd": 6.99}}, "list_of_orders": [{"order": "the ground state's order (spins opposed in all of the Gd–Gd pairs at 4.13 Å, all at 4.33 Å, 1/3 at 4.38 Å, all at 5.55 Å, all at 5.63 Å and all at 6.05 Å)", "energy_meV_per_magnetic_atom": -4.2}, {"order": "spins opposed in all of the Gd–Gd pairs at 4.13 Å, none at 4.33 Å, all at 4.38 Å, all at 5.55 Å, all at 5.63 Å and all at 6.05 Å", "energy_meV_per_magnetic_atom": -4.2}, {"order": "spins opposed in none of the Gd–Gd pairs at 4.13 Å, all at 4.33 Å, all at 4.38 Å, all at 5.55 Å, none at 5.63 Å and all at 6.05 Å", "energy_meV_per_magnetic_atom": -3.3}, {"order": "spins opposed in none of the Gd–Gd pairs at 4.13 Å, all at 4.33 Å, all at 4.38 Å, all at 5.55 Å, none at 5.63 Å and none at 6.05 Å", "energy_meV_per_magnetic_atom": -3.3}, {"order": "parallel spins", "energy_meV_per_magnetic_atom": 0}]}, "ground_state": {"method": "r²SCAN+rVV10", "program": "dft", "energy_above_hull_meV_per_atom": 19}, "notes_on_the_results": {"notes": ["By their coarse meshes of k-points, the list's energies can be several meV off.", "Spins are opposed in all of the Gd–Gd pairs at 4.13 Å and in all at 4.33 Å. The spins form alternating (001) layers, 3.5 Å apart. The pairs that Te or Se bridges at over 140° are Gd–Se–Gd at 5.55 Å (150°) and 5.63 Å (154°), all opposed; and Gd–Te–Gd at 6.22 Å (180°), all opposed.", "This is the lowest state found from 17 collinear starts. The list's distances and energies, per Gd, are from rougher runs with fewer k-points, on the structure relaxed from parallel spins. With the full k-points, and relaxed only where that promised a gain, this state lies 4.1 meV per Gd below parallel spins. Relaxing this order promised next to no gain, so its structure is the one to which the parallel start relaxed. The list leaves out further states, from −3.3 up."]}}